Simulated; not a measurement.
{"formula": "La2CuSnO6", "space_group": "P2_1/m", "property": "orbital make-up of the electronic states", "method": {"name": "r²SCAN+U (U = 3 eV on Cu), with Löwdin's projections of the states", "program": "our DFT code", "known_error": "In our tests on eleven compounds of Cr to Ni, VASP's U, which acts on other orbitals than our DFT code's, gave the d states 1 to 9 points more of the valence edge, in one made the lowest empty state another band's, and moved the d states' centre up by up to 0.4 eV and the anion's p down by up to 0.6 in the five where those were compared, while another choice of orbitals often changes a share by 10 to 60% of itself."}, "notes": ["Our DFT code projects the states on free atoms' orbitals, made orthogonal by Löwdin's method, and our own script averages over energy, so counts and shares are approximate.", "A shell's centre is the mean energy of the middle 80% of its filled states, over all its element's atoms, and its marks are the means around their 10% and 90% points. Its count includes its share of the bonds, so a formally empty shell has one too.", "What a shell has below the lowest energy that is counted, as in the 2s bands of N, O and F, is left out, so its count can be short.", "Energies are from the valence-band top, and states are counted down to −12 eV, or −17 for Sn 5s. A shell may have gaps between its marks, so its centre is a mean and needn't be a level. Weight in a distant band can pull a mark far out, and the centre too.", "The U lowers the filled states of the shell that it acts on and raises the empty ones, so these figures depend on its size.", "The shares of the highest filled and the lowest empty state are means over any states that are degenerate with them. Those within 0.3 eV can differ, since a flatter band nearby can outweigh that state.", "The rest of the states lies in shells that aren't named, such as most elements' outer s, or in no orbital, as between the atoms. Most metals' empty p shells aren't projected on, so their neighbours' counts and shares take in part of that weight.", "The d shell of La is wide enough to take in part of the neighbours' states, so its weight in the filled states can be too high.", "The f shell of La is empty in the free atom, so its count is mixed in from other states, and its weight in the filled states depends much on the projection.", "These states are calculated without spin–orbit coupling, which would split Sn 5p.", "The remaining notes are on the crystal's structure and ground state.", "In our tests on ten oxides and oxychlorides of divalent Cu, the gap in r²SCAN with a U missed measured ones by 0.4 eV on average, and was from 1.0 too narrow to 0.4 too wide.", "r²SCAN+U can choose the wrong magnetic order, or give one to a crystal that really has none."], "caution": "The crystal's structure or ground state is in some doubt; see the notes after the results.", "structure": {"cell": {"a": 7.809, "b": 7.81, "c": 8.574, "beta": 91.26}, "sites": [["La", "2e", 0.2112, 0.25, 0.2435], ["La", "2e", 0.2296, 0.25, 0.804], ["La", "2e", 0.7197, 0.25, 0.7883], ["La", "2e", 0.7217, 0.25, 0.2283], ["Cu", "2a", 0, 0, 0], ["Cu", "2b", 0.5, 0, 0], ["Sn", "2c", 0, 0, 0.5], ["Sn", "2d", 0.5, 0, 0.5], ["O", "2e", 0.0742, 0.25, 0.5426], ["O", "2e", 0.4764, 0.25, 0.4172], ["O", "2e", 0.532, 0.25, 0.0111], ["O", "2e", 0.9657, 0.25, 0.9709], ["O", "4f", 0.0502, 0.5525, 0.729], ["O", "4f", 0.2487, 0.5432, 0.4267], ["O", "4f", 0.2505, 0.0348, 0.0384], ["O", "4f", 0.4417, 0.0512, 0.7256]], "relaxed_in": "r²SCAN+U (U = 3 eV on Cu)", "starting_structure": "a calculated one from the Materials Project"}, "values": {"filled_shells": {"La 5d": {"electrons_per_atom": 1.1, "centre_eV": -2.79, "lower_mark_eV": -4.8, "upper_mark_eV": -1.3}, "La 4f": {"electrons_per_atom": 0.2, "centre_eV": -1.9, "lower_mark_eV": -4.1, "upper_mark_eV": -0.9}, "Cu 3d": {"electrons_per_atom": 9.2, "centre_eV": -3.29, "lower_mark_eV": -5.0, "upper_mark_eV": -1.0}, "Sn 5s": {"electrons_per_atom": 0.6, "centre_eV": -6.67, "lower_mark_eV": -8.2, "upper_mark_eV": -4.0}, "Sn 5p": {"electrons_per_atom": 0.9, "centre_eV": -4.04, "lower_mark_eV": -5.5, "upper_mark_eV": -2.3}, "O 2p": {"electrons_per_atom": 4.9, "centre_eV": -2.31, "lower_mark_eV": -4.8, "upper_mark_eV": -0.8}}, "shares_within_0.3_eV_of_the_valence_band_top_percent": {"O 2p": 66, "Cu 3d": 26, "La 5d": 1, "La 4f": 1, "the rest": 5}, "shares_within_0.3_eV_of_the_conduction_band_bottom_percent": {"Cu 3d": 64, "O 2p": 26, "La 5d": 2, "La 4f": 1, "the rest": 8}, "shares_of_the_highest_filled_state_percent": {"O 2p": 62, "Cu 3d": 29, "La 4f": 1, "La 5d": 1, "Sn 5s": 1, "the rest": 6}, "shares_of_the_lowest_empty_state_percent": {"Cu 3d": 66, "O 2p": 21, "La 5d": 1, "La 4f": 1, "the rest": 11}}, "ground_state": {"method": "r²SCAN+U", "program": "our DFT code", "energy_above_hull_meV_per_atom": 15, "magnetic_order": "antiferromagnetic"}, "notes_on_the_results": {"notes": ["The remaining notes are on the crystal's structure and ground state.", "The electrons with a U may settle in several states, and this is the lowest that a search found in this cell."]}, "run_times": {"this_property": ["Our DFT code, r²SCAN+U single point with density of states (40 atoms, 48 k-points, 7×7×7 k-mesh for the density of states, spin-polarised): 5.4 min on 16 vCPUs (AMD EPYC)."]}}